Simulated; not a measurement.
{"formula": "TbCuAs2", "space_group": "P4/nmm", "property": "plasma frequency and Fermi velocity", "method": {"name": "r²SCAN", "program": "Our DFT code and BoltzTraP2 26.3.1", "known_error": "In our tests on 28 metals, its plasma frequencies missed the measured ones by 13% in the median and were mostly too high, most of all in the magnets Fe and FeSn, at 1.7 and 2.6 times the measured."}, "notes": ["BoltzTraP2 interpolated the bands from 5950 irreducible k-points. The sums over the Fermi surface are at 300 K, without spin–orbit coupling. The plasma frequency is Drude's, unscreened. All electrons are taken to have one mean free path λ, which isn't calculated. Correlations that make electrons heavier are left out.", "The remaining notes are on the crystal's structure and ground state.", "Tb is calculated as trivalent, with its 4f electrons held in the core, so their moment and levels are left out. Its PAW file is pslibrary's, regenerated with an added f projector that was set by agreement with VASP."], "values": {"plasma_frequency_eV": 5.42, "rms_fermi_velocity_1e5_m_per_s": 11.1, "resistivity_times_mean_free_path_1e-16_ohm_m2": 20.6, "lowest_plasma_frequency_eV": 1.22, "highest_plasma_frequency_eV": 6.59, "resistivity_times_mean_free_path_along_best_axis_1e-16_ohm_m2": 14.0, "resistivity_times_mean_free_path_along_worst_axis_1e-16_ohm_m2": 294}, "structure": {"origin_choice": 2, "cell": {"a": 3.889, "c": 9.911}, "sites": [["Tb", "2c", 0.25, 0.25, 0.2638], ["Cu", "2a", 0.75, 0.25, 0], ["As", "2b", 0.75, 0.25, 0.5], ["As", "2c", 0.25, 0.25, 0.8432]], "relaxed_in": "r²SCAN", "starting_structure": "a measured one from the Crystallography Open Database"}, "ground_state": {"method": "r²SCAN", "program": "our DFT code", "energy_above_hull_meV_per_atom": 0, "magnetic_order_without_4f_moments": "none"}, "notes_on_the_results": {"notes": ["The plasma frequency is 6.59 eV in the ab plane and 1.22 along c, with a root mean square of 5.42. On their own k-mesh, these sums have 0.17 states per eV and atom at the Fermi level.", "The resistivity times λ is 14.0 × 10⁻¹⁶ Ω m² in the ab plane and 294 along c, with a harmonic mean of 20.6."]}, "run_times": {"this_property": ["Our DFT code, r²SCAN single point with band energies, 2 runs (8 atoms, 294 k-points): 13 s (bands at 60 k-points) and 20 s (bands at 140 k-points) on 4 vCPUs (AMD EPYC).", "Our DFT code, r²SCAN single point with band energies, 13 runs (8 atoms, 294 k-points): from 9 s (bands at 320 k-points) to 32 s (bands at 1,488 k-points) on 16 vCPUs (AMD EPYC), summing to 4.1 min.", "BoltzTraP2, band interpolation and Boltzmann transport, 5 runs (8 atoms, 4 bands): from 6 s (60 irreducible k-points) to 34 s (2,142 irreducible k-points) on 4 vCPUs (AMD EPYC), summing to 67 s.", "BoltzTraP2, band interpolation and Boltzmann transport (8 atoms, 4 bands, 5,950 irreducible k-points): 2.5 min on 32 vCPUs (AMD EPYC).", "Together these used 2.5 vCPU-hours."]}}